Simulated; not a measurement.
{"formula": "Cs2PdH4", "space_group": "P4_2/mnm", "property": "infrared spectrum", "method": {"name": "r²SCAN+rVV10, from the harmonic vibrations at Γ and the Born charges, with the response to a field in r²SCAN", "program": "dft", "known_error": "In our tests of r²SCAN on 200 measured infrared and Raman lines of 41 crystals, half of the frequencies were within 1.6% and nine in ten within 7%, soft ones worst, but no intensity was compared with a measurement."}, "notes": ["The lines are at their harmonic, transverse frequencies. Stability away from Γ wasn't calculated. Only some are described one by one, mostly the strongest. Intensities are areas, averaged over directions and for a mole of the formula as it's written. A relative one has the largest as 100, and is null where symmetry forbids the line. Brackets give the direction of the field that is absorbed. Only the main shares of the kinetic energy are given. A line with no motion named may still stretch bonds.", "The remaining notes are on the crystal's structure and ground state.", "The gap in r²SCAN+rVV10 is typically 20 to 30% too narrow, by our tests."], "caution": "Some of these results are doubtful; see the notes after them.", "structure": {"cell": {"a": 6.139, "c": 8.751}, "sites": [["Cs", "4d", 0, 0.5, 0.25], ["Pd", "2a", 0, 0, 0], ["H", "4e", 0, 0, 0.1883], ["H", "4f", 0.19, 0.19, 0]], "relaxed_in": "r²SCAN+rVV10", "starting_structure": "a calculated one from the Materials Project"}, "values": {"infrared_active_lines": 10, "strongest_line_cm-1": 1505, "its_intensity_km_per_mol": 1729, "total_intensity_km_per_mol": 3938, "highest_polar_longitudinal_frequency_cm-1": 1564, "lines": [{"frequency_cm-1": 35, "symmetry": "Eg", "relative_intensity": null, "raman_active": true, "kinetic_energy": "Cs 99%"}, {"frequency_cm-1": 82, "symmetry": "A2u (∥ c)", "relative_intensity": 4, "raman_active": false, "kinetic_energy": "Pd 69%, Cs 29%", "motion": "shifts PdH₄ groups"}, {"frequency_cm-1": 83, "symmetry": "Eu (⊥ c)", "relative_intensity": 3, "raman_active": false, "kinetic_energy": "Pd 55%, Cs 43%", "motion": "shifts PdH₄ groups"}, {"frequency_cm-1": 99, "symmetry": "Eu (⊥ c)", "relative_intensity": 4, "raman_active": false, "kinetic_energy": "Pd 73%, Cs 26%", "motion": "shifts PdH₄ groups"}, {"frequency_cm-1": 792, "symmetry": "Eu (⊥ c)", "relative_intensity": 11, "raman_active": false, "kinetic_energy": "H 99%", "motion": "bends PdH₄ groups"}, {"frequency_cm-1": 808, "symmetry": "Eu (⊥ c)", "relative_intensity": 8, "raman_active": false, "kinetic_energy": "H 99%", "motion": "bends PdH₄ groups"}, {"frequency_cm-1": 1493, "symmetry": "Eu (⊥ c)", "relative_intensity": 98, "raman_active": false, "kinetic_energy": "H 98%", "motion": "stretches Pd–H antisymmetrically"}, {"frequency_cm-1": 1505, "symmetry": "A2u (∥ c)", "relative_intensity": 100, "raman_active": false, "kinetic_energy": "H 98%", "motion": "stretches Pd–H antisymmetrically"}, {"frequency_cm-1": 1867, "symmetry": "B2g", "relative_intensity": null, "raman_active": true, "kinetic_energy": "H 100%", "motion": "stretches Pd–H"}], "all_absorbing_lines_cm-1": [42, 82, 83, 99, 792, 800, 808, 811, 1493, 1505], "their_relative_intensities": [0, 4, 3, 4, 11, 0, 8, 0, 98, 100]}, "ground_state": {"method": "r²SCAN+rVV10", "program": "dft", "energy_above_hull_meV_per_atom": 0, "magnetic_order": "none"}, "notes_on_the_results": {"notes": ["By symmetry, the optical modes are 2A1g + 2B1g + 3B2g + 5Eg, seen in Raman spectra alone; 3A2u + 7Eu, seen in infrared spectra alone; and A1u + A2g + 3B1u, seen in neither.", "The second strongest line, at 1493 cm⁻¹, is 98% as strong as the strongest, so a small error could make them change places.", "The Born charges, as means over directions and each element's atoms, are 1.15 for Cs, −0.58 for Pd and −0.43 for H."]}, "run_times": {"this_property": ["r²SCAN+rVV10 finite-difference Γ-point phonons with their ground state (14 atoms, 36 k-points): 7.2 min on 16 vCPUs (Intel Xeon).", "r²SCAN DFPT permittivity and Born charges with their ground state (14 atoms, 36 k-points): 28 s on 16 vCPUs (Intel Xeon).", "Together these used 2.1 vCPU-hours."]}}